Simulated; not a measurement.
{"formula": "BaMnGe2S6", "space_group": "C2/c", "property": "magnetic ground state among collinear orders", "method": {"name": "r²SCAN", "program": "dft", "known_error": "On insulators without a U in our tests, it told rightly whether a magnet has a net moment or is an antiferromagnet in 124 of 135, missed measured ordered moments by 0.4 μB on average, and gave an order to 9 of 22 that really have none. Its competing phases and elements may have used any of our builds. Put on one zero, their energies agreed within 0.13 meV per atom in nine of ten, but about one magnetic run in fifty ended in another state."}, "notes": ["The moments are spins alone, and a site's is that within a sphere whose radius is about 0.4 of its atom's shortest bond."], "caution": "Some of these results are doubtful; see the notes after them.", "structure": {"cell": {"a": 12.647, "b": 11.496, "c": 6.842, "beta": 108.01}, "sites": [["Ba", "4e", 0, 0.1956, 0.25], ["Mn", "4e", 0, 0.608, 0.25], ["Ge", "8f", 0.2174, 0.0929, 0.7749], ["S", "8f", 0.1026, 0.4297, 0.129], ["S", "8f", 0.1311, 0.0285, 0.0011], ["S", "8f", 0.1573, 0.2688, 0.6886]], "relaxed_in": "r²SCAN", "starting_structure": "a calculated one from the Alexandria database"}, "values": {"magnetic_order": "antiferromagnetic", "kind_of_order_is_decided_in_this_method": true, "net_moment_μB_per_formula_unit": 0.0, "site_moments_μB": {"Mn": [4.34, -4.34]}, "list_of_orders": [{"order": "the ground state's order (spins opposed in all of the Mn–Mn pairs at 4.21 Å and none at 7.02 Å)", "energy_meV_per_magnetic_atom": -19.3}, {"order": "spins opposed in all of the Mn–Mn pairs at 4.21 Å and half at 7.02 Å", "energy_meV_per_magnetic_atom": -18.9}, {"order": "spins opposed in all of the Mn–Mn pairs at 4.21 Å and all at 7.02 Å", "energy_meV_per_magnetic_atom": -18.5}, {"order": "spins opposed in half of the Mn–Mn pairs at 4.21 Å and all at 7.02 Å", "energy_meV_per_magnetic_atom": -13.7}, {"order": "parallel spins", "energy_meV_per_magnetic_atom": 0}]}, "ground_state": {"method": "r²SCAN", "program": "dft", "energy_above_hull_meV_per_atom": 48}, "notes_on_the_results": {"notes": ["By their coarse meshes of k-points, the list's energies can be several meV off.", "Spins are opposed in all of the Mn–Mn pairs at 4.23 Å. The spins form alternating (1 0 −1) layers, 3.3 Å apart.", "This is the lowest state found from nine collinear starts. The list's distances and energies, per Mn, are from rougher runs with fewer k-points, on the structure relaxed from parallel spins. With the two compared states relaxed and with the full k-points, this state lies 20 meV per Mn below parallel spins. The list leaves out further states, from −10.3 up.", "Without a U, the gap in r²SCAN of a compound with moments on an open d shell can be several times too narrow."]}}